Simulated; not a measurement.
{"formula": "Y8GeSe4S3", "space_group": "R-3m", "property": "plasma frequency and Fermi velocity", "method": {"name": "r²SCAN", "program": "The DFT code and BoltzTraP2 26.3.1", "known_error": "In our tests on 28 metals, its plasma frequencies missed the measured ones by 13% in the median and were mostly too high, most of all in the magnets Fe and FeSn, at 1.7 and 2.6 times the measured."}, "notes": ["BoltzTraP2 interpolated the bands from 9224 irreducible k-points. The sums over the Fermi surface are at 300 K, without spin–orbit coupling. The plasma frequency is Drude's, unscreened. All electrons are taken to have one mean free path λ, which isn't calculated. Correlations that make electrons heavier are left out."], "structure": {"cell": {"a": 8.014, "c": 19.957}, "sites": [["Y", "6c", 0, 0, 0.2578], ["Y", "18h", 0.1662, 0.8338, 0.5897], ["Ge", "3a", 0, 0, 0], ["Se", "3b", 0, 0, 0.5], ["Se", "9d", 0.5, 0, 0.5], ["S", "9e", 0.5, 0, 0]], "relaxed_in": "r²SCAN", "starting_structure": "a calculated one from the Alexandria database"}, "values": {"plasma_frequency_eV": 3.76, "rms_fermi_velocity_1e5_m_per_s": 5.77, "resistivity_times_mean_free_path_1e-16_ohm_m2": 21.5, "lowest_plasma_frequency_eV": 3.05, "highest_plasma_frequency_eV": 4.07, "resistivity_times_mean_free_path_along_best_axis_1e-16_ohm_m2": 18.5, "resistivity_times_mean_free_path_along_worst_axis_1e-16_ohm_m2": 31.7}, "ground_state": {"method": "r²SCAN", "program": "dft", "energy_above_hull_meV_per_atom": 4, "magnetic_order": "none"}, "notes_on_the_results": {"notes": ["The plasma frequency is 4.07 eV in the ab plane and 3.05 along c, with a root mean square of 3.76. On their own k-mesh, these sums have 0.38 states per eV and atom at the Fermi level.", "The resistivity times λ is 18.5 × 10⁻¹⁶ Ω m² in the ab plane and 31.7 along c, with a harmonic mean of 21.5."]}, "run_times": {"this_property": ["r²SCAN single point with band energies, 21 runs (16 atoms, 5×5×5 k-mesh): from 9 s (bands at 32 k-points) to 1.8 min (bands at 1,318 k-points) on 16 vCPUs (AMD EPYC), summing to 21 min.", "BoltzTraP2, band interpolation and Boltzmann transport, 5 runs (16 atoms): from 3 s (6 bands, 32 irreducible k-points) to 8 s (7 bands, 1,156 irreducible k-points) on 4 vCPUs (Intel Xeon), summing to 22 s.", "BoltzTraP2, band interpolation and Boltzmann transport, 2 runs (16 atoms, 7 bands): 45 s (3,281 irreducible k-points) and 8.5 min (9,224 irreducible k-points) on 32 vCPUs (AMD EPYC).", "Together these used 10 vCPU-hours."]}}